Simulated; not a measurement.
{"formula": "Ti6ZnSb2", "space_group": "P-62m", "property": "Bader charges", "method": {"name": "r²SCAN, with Bader's analysis of the density", "program": "our DFT code", "known_error": "In our tests on over 100 crystals, our DFT code's and VASP's mean charges of an element differed by 0.01 e in the median, and by about 0.3 e at most, in perchlorates, where our DFT code's match a calculation with all the electrons."}, "notes": ["A Bader charge is not an oxidation state: in a salt it's usually smaller, and in an alloy it also counts how the atoms share the space.", "Our own script averages the atoms' charges, and gives any maximum of the density on a bond between two like atoms of a non-metal or metalloid to those atoms.", "Electrons between the atoms, as in an electride, count as an atom's unless the density has a maximum there.", "The values leave out spin–orbit coupling."], "structure": {"cell": {"a": 7.164, "c": 3.636}, "sites": [["Ti", "3f", 0.3969, 0, 0], ["Ti", "3g", 0.7592, 0, 0.5], ["Zn", "1a", 0, 0, 0], ["Sb", "2d", "1/3", "2/3", 0.5]], "relaxed_in": "r²SCAN", "starting_structure": "a calculated one from the Open Quantum Materials Database"}, "values": {"mean_charges_e": {"Ti": 0.98, "Zn": -2.08, "Sb": -1.89}, "mean_basin_volumes_Å3": {"Ti": 13.2, "Zn": 22.0, "Sb": 30.1}}, "ground_state": {"method": "r²SCAN", "program": "our DFT code", "energy_above_hull_meV_per_atom": 34, "magnetic_order": "none"}, "run_times": {"this_property": ["Our DFT code, r²SCAN single point with Bader charges (9 atoms, 686 k-points): 43 s on 4 vCPUs (AMD EPYC)."]}}